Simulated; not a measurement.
{"formula": "CdF2", "space_group": "Fm-3m", "property": "the optical frequencies, with the atoms that move in each", "method": {"name": "lattice dynamics at Γ, starting from the crystal as relaxed in r²SCANh", "program": "our DFT code", "run_in": "r²SCANh", "as_run": ["Our DFT code calculated the vibrations at Γ by perturbation theory in r²SCANh, for the relaxed crystal."], "in_general": "The harmonic frequencies at the zone centre of the primitive cell are calculated in the ground state's own method and magnetic order, for a metal or an insulator. They leave out the longitudinal shift, anharmonicity and the rest of the zone, so they can't show that a crystal is stable. Against 15 or more crystals' measurements, r²SCAN's and HSE06's highest frequency was typically 2 or 3% off, more if soft. Our DFT code gives the force constants, or VASP the forces on displaced atoms, from which our own scripts take them. The scripts impose the crystal's symmetry and the acoustic sum rule, and find the modes."}, "notes": ["Our DFT code calculated the vibrations at Γ by perturbation theory in r²SCANh, for the relaxed crystal."], "structure": {"cell": {"a": 5.376}, "sites": [["Cd", "4a", 0, 0, 0], ["F", "8c", 0.25, 0.25, 0.25]], "relaxed_in": "r²SCANh", "starting_structure": "a measured one from the Crystallography Open Database"}, "values": {"lowest_optical_vibration_at_Γ_in_cm⁻¹": 225, "highest_vibration_at_Γ_without_the_longitudinal_shift_in_cm⁻¹": 316}, "notes_on_the_results": {"notes": ["Optical vibrations at Γ in cm⁻¹, each with the element that has the largest share of its kinetic energy: 225 (×3, 75% F), 316 (×3, 100% F). In a polar crystal these are the transverse frequencies.", "Each element's frequency in cm⁻¹, if one of its atoms moved in every primitive cell, all in step, with the other atoms held, as a root mean square over sites and directions: Cd 113 and F 263. That leaves out the forces between an atom and its own copies, the nearest 3.8 Å away, so an atom that moved alone could be far faster. The root mean square of all the frequencies at Γ, with the three acoustic ones as zero, is 224 cm⁻¹."]}, "run_times": {"this_calculation": ["Our DFT code, r²SCANh DFPT Γ-point phonons with their ground state (3 atoms, 6×6×6 k-mesh): 47 s on 16 vCPUs (Intel Xeon)."]}}